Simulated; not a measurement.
{"formula": "GaH2Cl3", "space_group": "Cmcm", "property": "relaxed structure and formation energy", "method": {"name": "r²SCAN+rVV10", "program": "dft", "known_error": "On molecular and organic crystals with hydrogen in our tests, none with a Hubbard U, it put 14 formation energies 0.1 eV per atom below their measured enthalpies, and made volumes 5% too small, on average. Its competing phases and elements may have used any of our builds. Put on one zero, their energies agreed within 0.13 meV per atom in nine of ten, but about one magnetic run in fifty ended in another state."}, "notes": ["The hull is built from a list of measured and predicted phases of these elements, in the same method. Most of those were relaxed by a learned potential and then loosely by DFT, which in a few left the potential's cell as it was.", "The formation energy leaves out zero-point energy, which matters with so much hydrogen.", "A label such as Cl1 counts that element's sites, in the structure's order.", "The formation energy is relative to α-Ga, H₂ molecules and Cl₂ molecules.", "Our list of phases has no other structure of this formula, so none was compared.", "The gap of a halide in r²SCAN+rVV10 is typically 25 to 35% too narrow, by our tests."], "structure": {"cell": {"a": 6.778, "b": 11.067, "c": 6.494}, "sites": [["Ga", "4c", 0, 0.0586, 0.25], ["H", "8g", 0.0551, 0.764, 0.25], ["Cl", "4c", 0, 0.2511, 0.25], ["Cl", "8e", 0.2315, 0, 0]], "relaxed_in": "r²SCAN+rVV10", "before_relaxation": {"source": "a calculated one from the Alexandria database", "space_group": "Cmcm", "cell": {"a": 7.265, "b": 11.717, "c": 6.572}, "sites": [["Ga", "4c", 0, 0.0584, 0.25], ["H", "8g", 0.0518, 0.7422, 0.25], ["Cl", "4c", 0, 0.2413, 0.25], ["Cl", "8e", 0.2177, 0, 0]]}}, "values": {"formation_energy_eV_per_atom": -0.88, "energy_above_hull_meV_per_atom": 32, "cohesive_energy_eV_per_atom": 2.82, "band_gap_eV": 3.63, "gap_is_direct": true, "least_direct_gap_eV": 3.63, "density_g_per_cm3": 2.43, "volume_Å3_per_atom": 20.3, "magnetic_order": "none", "dimensions_of_bonding": 1, "is_polar": false, "nearest_neighbours_Å": {"H–H": 0.75, "Ga–Cl": 2.13}, "neighbours": {"Ga": "5 Cl (1 at 2.13 and 4 at 2.35 Å) [GaCl₅ square pyramid]", "H": "1 H at 0.75 Å", "Cl1": "1 Ga at 2.13 Å", "Cl2": "2 Ga at 2.35 Å (96° apart)"}, "shortest_distances_of_other_pairs_Å": {"Ga–Ga": 3.5}, "lowest_mixture_of_other_formulas": [{"formula": "GaCl3", "space_group": "P2_1/c", "share_of_atoms": 0.667, "formation_energy_eV_per_atom": -1.366, "structure_is_by_analogy": true}, {"formula": "H2", "space_group": "I4/mmm", "share_of_atoms": 0.333, "formation_energy_eV_per_atom": -0.004, "structure_is_from": "the Materials Project"}], "energy_above_that_mixture_meV_per_atom": 32}, "notes_on_the_results": {"notes": ["DFT reaches this structure both by itself and after a learned potential has taken the relaxation's first steps. No distortion of lower symmetry was looked for, except any that an order of spins or orbitals brings, so the crystal may be unstable against one.", "Through its 5 Cl, Ga shares edges with 2 Ga.", "The strongest bonds, judged by their lengths, form chains and separate H₂ groups, and the shortest contact between those is H–Cl at 3.02 Å. Between atoms other than H it is Cl–Cl at 3.64 Å.", "The GaCl₃ in the mixture lies 5 meV per atom below a measured form, which is in space group C2/m (COD 8103997).", "No moments survive from a start with parallel spins.", "The band gap is direct, at the zone-boundary point k = (0, 1, 0). Here k is in the reciprocal axes of the conventional cell."]}, "run_times": {"relaxation_and_ground_state": ["The learned potential PET-MAD, first guess at the structure, which DFT may not use (12 atoms): 15 s on 4 vCPUs (AMD EPYC).", "r²SCAN+rVV10 single point, 2 runs (12 atoms, 36 k-points, spin-polarised): 21 to 22 s each on 4 vCPUs (Intel Xeon).", "r²SCAN+rVV10 relaxation, 3 runs (12 atoms): from 15 s (3×3×3 k-mesh, 7 steps) to 20 s (36 k-points, 8 steps) on 4 vCPUs (Intel Xeon), summing to 53 s.", "r²SCAN+rVV10 relaxation (12 atoms, 180 k-points, 2 steps): 8 s on 16 vCPUs (Intel Xeon).", "r²SCAN+rVV10 single point with band energies (12 atoms, 36 k-points, bands at 70 k-points): 7 s on 16 vCPUs (Intel Xeon).", "r²SCAN+rVV10 single point with band energies (12 atoms, 36 k-points, bands at 4 k-points): 4 s on 4 vCPUs (Intel Xeon).", "Together these used 12 vCPU-minutes."]}}